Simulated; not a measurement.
{"formula": "SrAl2O4", "space_group": "P6_3", "property": "refractive index and optical absorption", "method": {"name": "r²SCAN by independent particles, moved to HSE06's gap, without excitons, local fields, phonons or spin–orbit coupling", "program": "dft", "known_error": "In our tests on 54 crystals with direct gaps over 1.2 eV, it missed the refractive index measured below the gap by 3% on average, while Abbe numbers were about a quarter too high, and absorption near the edge was often only half the measured."}, "notes": ["The remaining notes are on the crystal's structure and ground state.", "A real form can lie above another if it is made at high pressure or temperature. DFT can also misrank two forms, as r²SCAN puts rutile above anatase, and hcp Co above bcc.", "The gap in r²SCAN is typically 20 to 30% too narrow, by our tests."], "caution": "The crystal's structure or ground state is in some doubt; see the notes after the results.", "values": {"refractive_index_at_long_wavelengths": 1.63, "electronic_permittivity": 2.66, "refractive_index_at_589_nm": 1.64, "refractive_index_at_589_nm_by_polarisation": {"across c": 1.65, "along c": 1.64}, "birefringence_at_long_wavelengths": 0.008, "birefringence_at_589_nm": 0.008, "abbe_number": 60, "onset_of_direct_absorption_at_1_per_μm_eV": 6.49, "onset_above_band_gap_eV": 0.66, "onset_of_direct_absorption_at_10_per_μm_eV": 7.18, "direct_absorption_at_589_nm_per_μm": 0, "efficiency_of_an_ideal_solar_cell_0.5_μm_thick_by_direct_absorption_percent": 0.0}, "measured": ["Measured on Sr(AlO2)2 (P21): refractive index 1.649 (at 589 nm, least principal value).", "Measured on Sr(AlO2)2 (P21): refractive index 1.663 (at 589 nm, greatest principal value)."], "structure": {"cell": {"a": 8.903, "c": 8.402}, "sites": [["Sr", "2a", 0, 0, 0], ["Sr", "2b", "1/3", "2/3", 0.0166], ["Sr", "2b", "1/3", "2/3", 0.4787], ["Al", "6c", 0.016, 0.3392, 0.3125], ["Al", "6c", 0.02, 0.3364, 0.7049], ["O", "6c", 0.0937, 0.5515, 0.2401], ["O", "6c", 0.0945, 0.3676, 0.5083], ["O", "6c", 0.1112, 0.2309, 0.2207], ["O", "6c", 0.2083, 0.4183, 0.8214]], "relaxed_in": "r²SCAN", "starting_structure": "a calculated one from the Materials Project"}, "ground_state": {"method": "r²SCAN", "program": "dft", "energy_above_hull_meV_per_atom": 7, "magnetic_order": "none"}, "notes_on_the_results": {"notes": ["Every transition is moved up by 1.03 eV, which makes the least direct gap 5.83 eV, as in HSE06. That is also its band gap.", "The transition across r²SCAN's least direct gap, at Γ, is forbidden or nearly so: its Kane energy 2|p|²/m is under 0.01 eV. The first transition at that point whose mean Kane energy is 1 eV or more lies 0.64 eV higher.", "Direct absorption that is under 1 per μm, but can still matter in a thick piece, begins at the least direct gap of 5.83 eV.", "The polarisations' onsets lie close together: their spread, from where one reaches 1 per μm to where all do, is 0.05 eV.", "Up to 13 eV, the mean ε₂, smoothed, has a peak of 3.0 at 9.5 eV.", "The onsets share the error of HSE06's gap. In our tests on crystals other than halides to which it gave 4 to 6 eV, HSE06 missed 14 measured band gaps by 0.4 eV on average, nearly always too narrow, and 28 edges of absorption by as much, either way.", "The remaining notes are on the crystal's structure and ground state.", "The crystal lies 7 meV per atom above another structure of this formula, a measured one (COD 2002284) in space group P2_1."]}, "run_times": {"this_property": ["HSE06 single point (42 atoms, 3×3×3 k-mesh): 2.3 min on 16 vCPUs (AMD EPYC).", "r²SCAN single point with independent-particle optics, 2 runs (42 atoms, 4×4×4 k-mesh): 30 s (1 k-point for the optics, 108 empty bands) and 10 min (154 empty bands) on 16 vCPUs (AMD EPYC).", "Together these used 3.4 vCPU-hours."]}}